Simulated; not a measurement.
{"formula": "MgHgSe2", "space_group": "P3m1", "property": "point defect", "of": {"defect": "Li on Mg's site"}, "method": {"name": "HSE06 supercell at one k-point, with the atoms held where r²SCAN+rVV10 left them after a search in PBEsol, and corrected for its size", "program": "VASP 6.6.1, with our DFT code for the band gap and the permittivities, and pydefect 0.10.1 for the correction"}, "notes": ["Charges from +1 to −1 were calculated, in a supercell of 48 atoms whose images lie 11.0 Å apart. There, at one mean-value k-point, away from Γ, VASP relaxed ten defect structures with PBEsol, and then, with r²SCAN+rVV10, the best at each charge that the defect held. A relaxation stops, often at its first step in the second functional, once it is predicted to gain under 4 meV more in the first or 8 meV in the second, and that gain is counted. One that runs out of steps may have up to 50 meV left. The size correction (after Kumagai and Oba) uses a static permittivity of 10.8 to 13.1 by axis.", "Only the nearest neighbours are listed, so longer bonds may be left out.", "A shallow level's depth isn't the hybrid's own, since the model takes its mass and permittivity from the study in r²SCAN.", "The remaining notes are on the crystal's structure and ground state.", "Without spin–orbit coupling, a narrow gap in r²SCAN+rVV10 of a compound of Sb, Te, Hg or Tl can be too wide as well as too narrow."], "caution": "Some of these results are doubtful; see the notes after them.", "structure": {"cell": {"a": 4.279, "c": 6.94}, "sites": [["Mg", "1a", 0, 0, 0], ["Hg", "1b", "1/3", "2/3", 0.4892], ["Se", "1a", 0, 0, 0.6283], ["Se", "1b", "1/3", "2/3", 0.106]], "relaxed_in": "r²SCAN+rVV10", "starting_structure": "a calculated one from the Open Quantum Materials Database"}, "values": {"host_band_gap_eV": 1.15, "stable_charges": [0, -1], "transition_levels": [{"charges": "0/-1", "above_valence_band_eV": 0.06, "below_conduction_band_eV": 1.08, "kind": "shallow acceptor"}]}, "ground_state": {"method": "r²SCAN+rVV10", "program": "our DFT code", "energy_above_hull_meV_per_atom": 38, "magnetic_order": "none"}, "notes_on_the_results": {"notes": ["VASP then ran HSE06 on two of the defect's structures and on the perfect cell, with the atoms held. Those are the states that were stable in r²SCAN or might become so, and the hybrid hasn't tested any other charge. The valence-band top is the perfect cell's highest level, moved by r²SCAN's step from its k-point to the true top, and the gap of 1.1 eV is HSE06's by our DFT code. These values leave out spin–orbit coupling, which narrows the ground state's gap by 0.09 eV.", "As the Fermi level rises through the gap, the defect's charge goes from 0 to −1. (0/−1) is shallow: no deeper state of its hole was found, and a hydrogen-like model with a calculated band mass of 0.68 free-electron masses binds it by roughly 0.061 eV. No positive state was found to be stable in the gap.", "Counting from the valence-band top, the study from r²SCAN+rVV10's energies, in the same gap, has (0/−1) shallow, about 0.061 eV from the valence-band top by a hydrogen-like model.", "At a charge of −1, it has 4 Se at 2.53 Å, where Mg had 4 Se at 2.58 Å.", "In HSE06 some of the charge is in a band at a charge of 0, so that state is left out.", "These further numbers aren't settled. A state at a charge of 0 isn't counted, since some of the charge is in a band. If it is counted, then by HSE06's own states, at 0 and −1, (0/−1) lies 0.07 eV above the valence-band top. The energy of so spread a hole depends on the cell. At its one k-point, the perfect crystal's highest filled level lies 0.19 eV below the valence-band top, and the hole gains up to 0.10 eV by exchange with itself.", "Another form of this crystal is 3 meV per atom lower, so this one may be unstable to a distortion that this supercell can't hold."], "on_the_method": {"known_error": "Only two deep acceptors' levels were checked, which were 0.06 and 0.13 eV deeper than measured."}}, "run_times": {"this_property": ["Our DFT code, r²SCAN single point, 2 runs (4 atoms): 5 s (108 k-points) and 10 s (450 k-points) on 4 vCPUs (AMD EPYC).", "Our DFT code, r²SCAN single point with band energies, 2 runs (4 atoms, 243 k-points): 5 s (bands at 4 k-points) and 13 s (bands at 173 k-points) on 4 vCPUs (AMD EPYC).", "Our DFT code, HSE06 single point (4 atoms, 196 k-points): 22 s on 16 vCPUs (AMD EPYC).", "Our DFT code, r²SCAN single point with band energies (4 atoms, 240 k-points, bands at 4 k-points): 7 s on 4 vCPUs (AMD EPYC).", "Our DFT code, r²SCAN DFPT Γ-point phonons, permittivity and Born charges with their ground state (4 atoms, 450 k-points, further k-points of its own for the field's response): 26 s on 16 vCPUs (AMD EPYC).", "pydefect, finite-size charge corrections, 10 runs: 2 s each on 4 vCPUs, summing to 20 s.", "Its runs, timed or not, include those on the perfect crystal, and the semilocal search for the defect's structures."]}}